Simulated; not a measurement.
{"formula": "CePt", "space_group": "Cmcm", "property": "plasma frequency and Fermi velocity", "method": {"name": "r²SCAN", "program": "The DFT code and BoltzTraP2 26.3.1", "known_error": "In our tests on 28 metals, its plasma frequencies missed the measured ones by 13% in the median and were mostly too high, most of all in the magnets Fe and FeSn, at 1.7 and 2.6 times the measured."}, "notes": ["BoltzTraP2 interpolated the bands from 2299 irreducible k-points. The sums over the Fermi surface are at 300 K, without spin–orbit coupling. The plasma frequency is Drude's, unscreened. All electrons are taken to have one mean free path λ, which isn't calculated. Correlations that make electrons heavier are left out.", "These are the figures of the magnetic order that is given, and can change much with that order.", "Where Ce's 4f states lie at the Fermi level, their correlation can make the real velocity and plasma frequency far lower.", "The remaining notes are on the crystal's structure and ground state.", "One compound that might be among its lowest competing phases, Ce₅Pt₄ (structure by analogy, space group Pnma, with 36 atoms in its primitive cell), went uncalculated, so the energy above the hull may be too low.", "r²SCAN leaves the 4f electron of trivalent Ce at the Fermi level, which can make an insulator a metal. A partly filled 4f shell has several states in r²SCAN, and a calculation can end in one that is up to 0.1 eV per atom above the lowest.", "r²SCAN can give a metal moments that are too large, or that the real one lacks, and can choose the wrong order."], "caution": "The crystal's structure or ground state is in some doubt; see the notes after the results.", "values": {"plasma_frequency_eV": 4.45, "rms_fermi_velocity_1e5_m_per_s": 3.08, "resistivity_times_mean_free_path_1e-16_ohm_m2": 10.6, "lowest_plasma_frequency_eV": 3.94, "highest_plasma_frequency_eV": 4.95, "resistivity_times_mean_free_path_along_best_axis_1e-16_ohm_m2": 9.0, "resistivity_times_mean_free_path_along_worst_axis_1e-16_ohm_m2": 12.9, "spin_polarisation_of_current_percent": -33}, "structure": {"cell": {"a": 3.899, "b": 11.183, "c": 4.423}, "sites": [["Ce", "4c", 0, 0.1367, 0.25], ["Pt", "4c", 0, 0.4077, 0.25]], "relaxed_in": "r²SCAN", "starting_structure": "a measured one from the Crystallography Open Database"}, "ground_state": {"method": "r²SCAN", "program": "dft", "energy_above_hull_meV_per_atom": 0, "magnetic_order": "ferromagnetic", "kind_of_order_is_decided_in_this_method": false}, "notes_on_the_results": {"notes": ["The plasma frequency is 4.95 eV along c, 4.41 along a and 3.94 along b, with a root mean square of 4.45.", "The resistivity times λ is 9.00 × 10⁻¹⁶ Ω m² along c, 10.7 along a and 12.9 along b, with a harmonic mean of 10.6.", "The mean plasma frequency is 2.58 eV for the majority spin and 3.63 eV for the minority spin, which add in squares. In these sums the two spins have 1.50 and 0.43 states per eV and atom, with root-mean-square velocities of 2.03 and 5.32 × 10⁵ m/s. With one relaxation time, the current's spin polarisation is 33%, in favour of the minority spin.", "The remaining notes are on the crystal's structure and ground state.", "Learned potentials relaxed some other structures of this formula and put them higher, and DFT didn't calculate them, so one may still be lower.", "The magnetic order is undecided, since the lowest states are too close to rank with confidence.", "Spin–orbit coupling takes the ground state's density of states at the Fermi level from 1.84 to 2.60 per eV per atom. So large a change may come from a sharp peak, and is then unreliable."]}, "run_times": {"this_property": ["r²SCAN single point with band energies, 21 runs (4 atoms, 2,160 k-points, spin-polarised): from 71 s (bands at 136 k-points) to 2.4 min (bands at 767 k-points) on 16 vCPUs, summing to 33 min.", "BoltzTraP2, band interpolation and Boltzmann transport, 4 runs (4 atoms, 10 bands): from 11 s (136 irreducible k-points) to 28 s (2,299 irreducible k-points) on 4 vCPUs (AMD EPYC), summing to 72 s.", "Together these used 8.9 vCPU-hours."]}}